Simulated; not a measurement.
{"formula": "Na2CdTeS", "space_group": "P3m1", "property": "band gap", "method": {"name": "HSE06, without phonons or spin–orbit coupling, but for the values that name the coupling", "program": "dft", "known_error": "In our tests on 150 semiconductors to which it gave 1 to 4 eV, HSE06 missed the measured gap by 0.3 eV on average, and was up to about 1 eV too narrow in ionic ones."}, "notes": ["The change that spin–orbit coupling makes to the gap is from HSE06 made self-consistent with it.", "In our tests on 16 gaps under 4 eV, HSE06 with the coupling was 0.2 eV narrower than measured on average, and it can be 1 eV narrower in an ionic crystal."], "structure": {"cell": {"a": 4.574, "c": 7.116}, "sites": [["Na", "1a", 0, 0, 0], ["Na", "1b", "1/3", "2/3", 0.2699], ["Cd", "1c", "2/3", "1/3", 0.716], ["Te", "1a", 0, 0, 0.5539], ["S", "1c", "2/3", "1/3", 0.072]], "relaxed_in": "r²SCAN+rVV10", "starting_structure": "a calculated one, made by putting other elements into a structure from the Materials Project or the Crystallography Open Database and relaxing it with the learned potential PET-OMat"}, "values": {"band_gap_eV": 2.27, "gap_type": "direct", "valence_top_at": "Γ", "conduction_bottom_at": "Γ", "least_direct_gap_eV": 2.27, "band_gap_with_spin_orbit_eV": 2.0, "least_direct_gap_with_spin_orbit_eV": 2.0}, "ground_state": {"method": "r²SCAN+rVV10", "program": "dft", "energy_above_hull_meV_per_atom": 1, "band_gap_eV": 1.92, "band_gap_with_spin_orbit_eV": 1.69, "magnetic_order": "none"}, "run_times": {"this_property": ["HSE06 single point with band energies (5 atoms, 100 k-points, bands at 2 k-points): 14 s on 16 vCPUs (AMD EPYC).", "HSE06 single point (5 atoms, 36 k-points): 6 s on 16 vCPUs (AMD EPYC).", "HSE06+SOC single point (5 atoms, 36 k-points): 25 s on 16 vCPUs (AMD EPYC).", "Together these used 12 vCPU-minutes."]}}